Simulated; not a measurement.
{"material": "amorphous Ge₄₀Sb₈Te₅₂", "family": "selector and phase-change alloys", "design": {"base": "Te", "second": "Ge", "second_percent": 40, "third": "Sb", "third_percent": 8, "fourth": null, "fourth_percent": 0}, "nominal_atomic_percent": {"Ge": 40.0, "Sb": 8.0, "Te": 52.0}, "method": "One cell of this glass, which learned potentials quenched from the melt and DFT then relaxed. One cell's values scatter about the glass's. The melts were cooled under a load, which was chosen to bring six trial glasses near their measured densities. So fast a quench leaves more disorder than a real glass has, and the composition may really crystallise or unmix. The cells were relaxed in r²SCAN+rVV10 at one k-point, without spin, first by VASP and then more tightly by our DFT code, which moved this cell's atoms by up to 0.17 Å. The density, the neighbours, the spectrum and HSE06's levels are our DFT code's, of the cells as it left them. The moduli, the formation energy and any dielectric constant are VASP's, of the cells as VASP had left them. A cell counts as relaxed if no force is over 0.15 eV/Å. A learned potential proposes how the ions follow a strain or a field, and directions in which it slides are pinned. That can leave one cell's modulus a fifth too high. The moduli are Voigt's averages, an upper bound. Neighbours are counted within 0.4 Å of the sum of their covalent radii but not across four-membered rings, and their means are over the atoms. The mean bond length averages each kind of bond's median. The formation energy is from the elements' crystals and molecules, whose runs had their own cutoff and k-meshes, with no correction. The electrons' responses are plain r²SCAN's. The spectrum is our DFT code's, of independent electrons on a 2×2×2 mesh, with the empty bands raised by HSE06's shift. Tauc's line is fitted where α is 100,000 to 400,000 per cm. The index is at 1550 nm, from that spectrum alone. The index leaves out the defects' absorption, below the Tauc gap or under 0.25 eV in r²SCAN. A nearly gapless cell's index can be a fifth from the others'. In plain r²SCAN this cell's gap is 0.31 eV at Γ, but 0.05 eV on the spectrum's mesh, so a gap at Γ overstates its band gap.", "check_against_measurements": {"summary": "Against measurements on chalcogenide films and glasses, this method's mean error, and its root-mean-square error in a change, were: density 3% low and 4% (32 cases, and 1 with no value); Young's modulus 14% low and 20% (32 cases); index 7% high and 11% (18 cases); dielectric constant κ 4% high and 24% (8 cases, and 2 with no value); Tauc gap 22% low and 29% (27 cases). Over amorphous materials of all sorts, they were 1% high and 2% for 50 bond lengths, and 1% high and 13% for 53 coordination numbers. Between like materials the Tauc gap did no better than predicting no change. There were too few cases to judge dielectric constant κ. No formation energy or thermal conductivity was compared. The check didn't have our DFT code's relaxation, spectra and levels, so the errors with those are untested.", "properties": {"density": {"bar": "met", "least_change_taken_as_resolved": "10%"}, "Young's modulus": {"bar": "missed, with an error in a change of 20%, against a bar of 13% and 44% for predicting no change", "least_change_taken_as_resolved": "22%"}, "refractive index": {"bar": "missed, with an error in a change of 11%, against a bar of 3.5% and 22% for predicting no change", "least_change_taken_as_resolved": "13%"}, "mean bond length": {"bar": "missed, with an error in a change of 2.7% among films, against a bar of 2% and 22% for predicting no change", "least_change_taken_as_resolved": "4%"}, "mean coordination number": {"bar": "missed, with an error in a change of 13% (15% among films), against a bar of 10% and 69% for predicting no change", "least_change_taken_as_resolved": "17%"}}, "failed": {"Tauc gap, between like materials": "an error in a change of 29%, against a bar of 9% and 24% for predicting no change"}}, "atoms_in_the_cell": {"Ge": 40, "Sb": 8, "Te": 52}, "density_g_per_cm3": 5.582, "youngs_modulus_gpa": null, "mean_coordination": 2.92, "mean_bond_length_angstrom": 2.735, "formation_energy_ev_per_atom": 0.055, "refractive_index": 4.584, "tauc_gap_ev": 0.347, "bulk_modulus_gpa": null, "shear_modulus_gpa": null, "hse06_gap_between_levels_at_gamma_ev": 0.436, "failures": ["It gave no response to a field. As VASP had left it, its gap in r²SCAN is under 0.25 eV, which is too narrow for a finite field."], "structure_from_the_learned_potential": {"cubic_cell_side_angstrom": 14.474, "positions_angstrom": {"Ge": [[4.503, 1.737, 5.175], [7.66, 1.468, 2.813], [9.425, 6.656, 3.83], [2.902, 3.367, 10.226], [6.591, 7.075, 13.617], [10.363, 6.059, 0.458], [0.23, 10.814, 14.457], [10.605, 9.251, 12.838], [3.985, 4.596, 8.173], [0.715, 2.387, 3.102], [1.711, 1.455, 9.043], [3.124, 6.709, 13.967], [0.567, 1.726, 6.852], [11.108, 14.334, 4.337], [4.164, 2.677, 0.901], [9.564, 2.332, 1.5], [3.155, 13.891, 8.992], [4.985, 8.521, 7.325], [11.562, 12.833, 12.028], [7.175, 8.318, 1.232], [13.84, 8.53, 7.399], [6.492, 9.709, 3.458], [13.598, 12.479, 5.464], [6.947, 4.125, 11.276], [7.333, 12.691, 5.42], [10.252, 1.256, 9.885], [10.718, 5.344, 12.537], [2.808, 14.248, 13.915], [1.623, 7.703, 8.201], [1.177, 11.943, 11.368], [11.17, 1.161, 12.277], [11.806, 3.121, 2.21], [2.292, 12.368, 2.987], [6.881, 1.772, 8.413], [6.831, 13.921, 1.698], [8.407, 10.621, 12.479], [8.671, 12.254, 1.153], [13.213, 8.385, 10.368], [2.651, 9.403, 2.611], [11.263, 6.419, 6.719]], "Sb": [[7.173, 6.942, 7.527], [13.084, 9.637, 3.253], [0.457, 4.172, 14.182], [13.597, 4.29, 8.873], [9.279, 8.613, 8.877], [6.969, 13.256, 10.149], [2.325, 11.81, 7.558], [13.917, 0.546, 10.222]], "Te": [[0.927, 9.506, 12.141], [8.343, 5.12, 1.812], [9.155, 2.62, 13.401], [3.393, 9.346, 9.321], [3.311, 6.607, 6.397], [0.376, 8.36, 1.474], [1.946, 4.563, 2.065], [8.791, 13.265, 12.644], [9.598, 4.744, 5.754], [4.245, 7.391, 1.897], [5.303, 1.988, 10.621], [11.761, 11.277, 14.193], [8.874, 11.151, 3.719], [9.302, 13.617, 8.634], [2.176, 3.252, 5.396], [13.891, 12.345, 2.704], [1.106, 6.012, 10.163], [4.878, 10.468, 5.627], [5.155, 4.843, 13.65], [12.427, 5.62, 2.05], [13.42, 1.871, 0.564], [10.714, 14.326, 1.65], [5.669, 0.53, 14.129], [9.972, 8.567, 1.061], [6.908, 7.294, 4.603], [13.093, 3.112, 11.505], [6.561, 10.652, 14.408], [2.365, 2.419, 12.932], [12.704, 7.284, 12.817], [10.527, 8.893, 6.297], [0.082, 13.538, 13.097], [5.311, 13.242, 3.684], [5.509, 6.029, 9.85], [13.743, 6.196, 5.974], [8.545, 6.901, 11.826], [11.373, 6.253, 9.332], [7.02, 10.388, 10.169], [8.956, 3.468, 9.315], [3.022, 11.297, 0.569], [5.938, 3.597, 6.688], [8.607, 0.81, 5.165], [5.374, 13.867, 7.628], [3.675, 12.779, 11.315], [14.36, 12.052, 9.066], [4.636, 8.446, 12.543], [2.491, 0.556, 2.115], [0.504, 9.984, 5.398], [11.318, 10.449, 10.294], [5.746, 3.216, 3.156], [12.152, 1.374, 8.044], [1.432, 13.911, 5.664], [12.391, 2.281, 4.585]]}}, "structure_relaxed_by_dft": {"cubic_cell_side_angstrom": 14.624, "positions_angstrom": {"Ge": [[4.585, 1.693, 5.253], [7.876, 1.397, 2.851], [9.477, 6.707, 3.835], [2.827, 3.386, 10.347], [6.628, 7.109, 13.732], [10.342, 6.098, 0.432], [0.292, 10.915, 0.004], [10.636, 9.406, 12.944], [4.016, 4.587, 8.291], [0.746, 2.401, 3.191], [1.709, 1.495, 9.073], [3.226, 6.656, 14.234], [0.548, 1.622, 6.853], [11.499, 14.603, 4.359], [4.264, 2.497, 0.968], [9.778, 2.279, 1.513], [3.147, 14.064, 9.101], [4.906, 8.68, 7.306], [11.513, 12.901, 11.851], [7.209, 8.269, 1.296], [13.981, 8.697, 7.429], [6.62, 9.744, 3.547], [13.825, 12.491, 5.458], [6.895, 4.203, 11.342], [7.542, 12.927, 5.464], [10.348, 1.419, 10.044], [10.705, 5.385, 12.636], [2.584, 14.356, 14.09], [1.612, 7.887, 8.348], [1.059, 12.103, 11.529], [11.381, 1.302, 12.402], [11.949, 3.303, 2.173], [2.398, 12.366, 2.993], [6.982, 1.776, 8.474], [7.01, 14.024, 1.7], [8.425, 10.784, 12.624], [8.833, 12.31, 1.204], [13.577, 8.475, 10.603], [2.677, 9.478, 2.557], [11.455, 6.498, 6.723]], "Sb": [[7.148, 7.178, 7.625], [13.322, 9.606, 3.348], [0.574, 4.298, 14.311], [13.785, 4.471, 8.921], [9.396, 8.67, 8.938], [7.013, 13.468, 10.331], [2.186, 11.968, 7.752], [14.07, 0.716, 10.322]], "Te": [[1.031, 9.616, 12.312], [8.391, 5.132, 1.848], [9.317, 2.662, 13.549], [3.466, 9.483, 9.423], [3.246, 6.644, 6.609], [0.397, 8.412, 1.45], [1.721, 4.65, 2.21], [8.945, 13.376, 12.798], [9.911, 4.721, 5.636], [4.253, 7.407, 2.035], [5.245, 2.082, 10.608], [11.961, 11.411, 14.088], [8.987, 11.286, 3.812], [9.379, 13.868, 8.858], [2.215, 3.202, 5.446], [14.052, 12.311, 2.682], [0.938, 6.289, 10.368], [4.789, 10.492, 5.486], [5.257, 4.821, 13.818], [12.458, 5.806, 1.981], [13.619, 2.055, 0.585], [11.06, 14.508, 1.698], [5.752, 0.536, 14.365], [9.97, 8.649, 0.928], [6.926, 7.274, 4.687], [13.296, 3.267, 11.559], [6.747, 10.706, 0.035], [2.442, 2.41, 13.148], [12.648, 7.473, 12.929], [10.544, 8.933, 6.316], [0.006, 13.644, 13.386], [5.49, 13.446, 3.739], [5.482, 6.102, 9.918], [13.985, 6.348, 6.047], [8.557, 6.97, 11.867], [11.523, 6.327, 9.338], [7.052, 10.632, 10.352], [8.949, 3.549, 9.376], [3.084, 11.387, 0.55], [5.973, 3.605, 6.749], [8.929, 0.788, 5.192], [5.407, 13.721, 7.823], [3.551, 12.964, 11.457], [14.378, 12.173, 9.212], [4.604, 8.466, 12.793], [2.393, 0.45, 2.16], [0.661, 10.038, 5.414], [11.325, 10.46, 10.386], [5.878, 3.072, 3.207], [12.277, 1.504, 8.196], [1.463, 13.974, 5.707], [12.792, 2.519, 4.535]]}}, "structure_as_vasp_had_left_it": {"cubic_cell_side_angstrom": 14.632, "positions_angstrom": {"Ge": [[4.608, 1.722, 5.255], [7.856, 1.424, 2.849], [9.49, 6.698, 3.826], [2.853, 3.377, 10.362], [6.628, 7.091, 13.756], [10.349, 6.104, 0.444], [0.236, 10.949, 14.609], [10.666, 9.369, 12.976], [4.038, 4.592, 8.302], [0.722, 2.4, 3.157], [1.726, 1.482, 9.075], [3.199, 6.677, 14.239], [0.568, 1.615, 6.848], [11.458, 14.595, 4.359], [4.227, 2.544, 0.976], [9.744, 2.332, 1.513], [3.174, 14.058, 9.098], [4.95, 8.642, 7.31], [11.603, 12.894, 12.006], [7.138, 8.365, 1.274], [13.986, 8.706, 7.442], [6.643, 9.778, 3.548], [13.862, 12.539, 5.471], [6.929, 4.175, 11.372], [7.55, 12.936, 5.454], [10.373, 1.38, 10.056], [10.753, 5.367, 12.667], [2.613, 14.359, 14.102], [1.614, 7.854, 8.321], [1.105, 12.085, 11.508], [11.396, 1.277, 12.422], [11.937, 3.303, 2.187], [2.417, 12.368, 2.996], [7.013, 1.771, 8.478], [6.975, 14.071, 1.688], [8.457, 10.787, 12.603], [8.804, 12.37, 1.157], [13.557, 8.454, 10.596], [2.644, 9.508, 2.549], [11.421, 6.541, 6.744]], "Sb": [[7.174, 7.093, 7.632], [13.292, 9.667, 3.351], [0.554, 4.32, 14.319], [13.77, 4.449, 8.901], [9.362, 8.649, 9.011], [7.032, 13.453, 10.297], [2.23, 11.95, 7.734], [14.081, 0.683, 10.312]], "Te": [[1.008, 9.607, 12.317], [8.395, 5.11, 1.842], [9.313, 2.66, 13.538], [3.473, 9.439, 9.413], [3.267, 6.626, 6.584], [0.357, 8.444, 1.457], [1.715, 4.677, 2.205], [8.945, 13.394, 12.795], [9.864, 4.751, 5.696], [4.229, 7.44, 2.034], [5.282, 2.054, 10.62], [11.907, 11.387, 14.251], [9.01, 11.325, 3.775], [9.411, 13.85, 8.836], [2.229, 3.206, 5.437], [14.074, 12.36, 2.689], [0.962, 6.223, 10.326], [4.814, 10.488, 5.506], [5.223, 4.819, 13.826], [12.45, 5.813, 2.023], [13.612, 2.061, 0.587], [11.018, 14.528, 1.692], [5.716, 0.577, 14.357], [9.914, 8.642, 0.967], [6.942, 7.303, 4.655], [13.313, 3.246, 11.55], [6.703, 10.762, 14.599], [2.433, 2.423, 13.163], [12.715, 7.439, 12.957], [10.515, 8.99, 6.373], [0.01, 13.641, 13.332], [5.476, 13.453, 3.734], [5.517, 6.097, 9.946], [13.945, 6.374, 6.028], [8.591, 6.948, 11.91], [11.523, 6.331, 9.363], [7.099, 10.6, 10.288], [8.989, 3.541, 9.429], [3.067, 11.405, 0.53], [6.008, 3.625, 6.76], [8.893, 0.805, 5.197], [5.435, 13.787, 7.792], [3.606, 12.94, 11.445], [14.422, 12.156, 9.193], [4.619, 8.464, 12.794], [2.409, 0.45, 2.162], [0.645, 10.062, 5.416], [11.39, 10.465, 10.453], [5.873, 3.121, 3.206], [12.281, 1.485, 8.187], [1.526, 13.978, 5.709], [12.759, 2.491, 4.541]]}}, "notes_on_the_results": {"why_null": "Values of youngs_modulus_gpa, bulk_modulus_gpa and shear_modulus_gpa that aren't known to be sound are left out."}, "run_times": ["melt and quench on a learned NEP in LAMMPS, and an anneal on PET-MAD-S 1.6, 6 runs (100 atoms): 736 to 927 s each on 4 vCPUs (AMD EPYC, Intel Xeon).", "r²SCAN+rVV10 relaxation in our DFT code, 6 runs (100 atoms): 82 to 275 s each on 8 vCPUs (AMD EPYC).", "r²SCAN optical spectrum and HSE06 levels in our DFT code, 6 runs (100 atoms): 103 to 269 s each on 16 vCPUs (AMD EPYC, Intel Xeon)."]}